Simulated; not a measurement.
{"formula": "AcAuZn", "space_group": "P6_3/mmc", "property": "optical response and colour of a metal", "method": {"name": "r²SCAN", "program": "dft", "known_error": "In our tests on 21 metals, its reflectance near 633 nm missed the measured one by 4 percentage points in the median, but by 19 to 28 in copper, TiN and AuAl₂, and in an earlier test by 38 in VN."}, "notes": ["The spectrum is that of independent particles, without local fields or spin–orbit coupling. The free electrons' damping isn't calculated, but taken as 0.1 eV. The transitions between bands are smeared by 0.1 eV, and their lifetimes, which would smooth peaks and dips, are left out.", "A reflectance is a flat surface's at normal incidence, and the colour is that of its mirror reflection in daylight. They and ε are means over polarisations. The film is free-standing and has that mean ε, and the sunlight is AM1.5G. The sphere is far smaller than the wavelength, and a value for a range is a mean over photon energy.", "r²SCAN puts the filled d bands of Au too high, so any transitions from them begin too low, in a true metal by some tenths of an eV.", "The lowest plasmon is taken as the first energy at which ε₁ rises through zero with an ε₂ under 2, or under 5 if that zero is sharp. The strongest peak of energy loss can lie far higher. Over 8 eV ε₁ often grazes zero, so the plasmon can be many eV wide, and another zero could have counted. Its energy hasn't been tested against measurement."], "values": {"unscreened_plasma_energy_of_free_electrons_eV": 4.52, "least_unscreened_plasma_energy_over_polarisations_eV": 4.29, "polarisation_of_plasmon_and_onset": "none, as they are those of the mean ε", "lowest_plasmon_eV": 11.76, "interband_onset_eV": null, "reflectance_percent": {"450 nm": 53, "550 nm": 71, "633 nm": 76, "650 nm": 76}, "permittivity_at_633_nm": {"ε1": -15, "ε2": 11}, "interband_ε2": {"0.5 eV": 57, "0.75 eV": 49, "1 eV": 44, "1.25 eV": 37, "1.5 eV": 26, "2 eV": 9.6, "3 eV": 4.8, "5 eV": 6.9}, "plasmonic_quality_−ε1/ε2_at_633_nm": 1.4, "colour_CIELAB": {"L*": 88, "a*": -3, "b*": 16, "C*": 16}, "sunlight_absorbed_by_an_opaque_piece_percent": 30, "daylight_through_a_10_nm_film_percent": 41, "width_of_hyperbolic_range_eV": 0.0, "absorption_of_a_small_sphere_in_water_um2_per_um3": {"400 to 700 nm": 35, "700 to 1350 nm": 3.4}, "mean_interband_ε2_from_800_to_2500_nm": 42}, "structure": {"cell": {"a": 4.655, "c": 8.136}, "sites": [["Ac", "2a", 0, 0, 0], ["Au", "2c", "1/3", "2/3", 0.25], ["Zn", "2d", "1/3", "2/3", 0.75]], "relaxed_in": "r²SCAN", "starting_structure": "a guess, made by putting other elements into another crystal's structure, and relaxing or resizing it with learned potentials"}, "ground_state": {"method": "r²SCAN", "program": "dft", "energy_above_hull_meV_per_atom": 0, "magnetic_order": "none"}, "notes_on_the_results": {"notes": ["The free electrons' plasma energy is 4.52 eV (4.6 across c and 4.3 along c). The mean ε₁ first rises through zero at 3.50 eV, but with an ε₂ of 6.0 that is too damped to count as a plasmon. The lowest zero that is sharp, or has little loss, is the plasmon at 11.76 eV.", "Up to 8 eV, the mean ε₂ of the transitions between bands has a local peak of 7.3 at 5.2 eV. It is already over 1 at 0.3 eV, the lowest energy that is looked at, so no onset is given. A clear window, in which it stays under 1 just above the plasmon, is looked for only where the plasmon lies under 5 eV.", "At 633 nm, depending on the polarisation, it reflects 78% across c and 72% along c, a contrast of 6 points.", "Between 0.5 and 5 eV, a small sphere of it in water absorbs with its most prominent peak at 2.77 eV, where its cross-section for each volume is 75 μm² per μm³ and ε is −3.3 + 3.6i. The sphere's plasmon needs ε₁ near −3.5 and a small ε₂.", "From 4.00 eV to 5.22 eV, ε₁ is negative for one polarisation and positive for another, and that is the widest of several such stretches. But to count as hyperbolic it has to be larger in size than ε₂ in both, and no such range is 0.05 eV wide. Within that stretch it comes nearest at 4.44 eV, where ε is −1.3 + 6.3i across c and 1.5 + 4.2i along c."]}, "run_times": {"this_property": ["r²SCAN single point with independent-particle optics (6 atoms, 600 k-points, 67 empty bands, k·p interpolation between the k-points): 49 min on 4 vCPUs (Intel Xeon)."]}}